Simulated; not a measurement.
{"formula": "Cs3Nd2TbTe6", "space_group": "C2/m", "property": "Bader charges", "method": {"name": "r²SCAN+rVV10, with Bader's analysis of the density", "program": "our DFT code", "known_error": "In our tests on ten compounds of lanthanides with 4f in the core, our DFT code's charge on the lanthanide was 0.03 to 0.08 e higher than VASP's, and no other element's differed by more."}, "notes": ["A Bader charge is not an oxidation state: in a salt it's usually smaller, and in an alloy it also counts how the atoms share the space.", "Our own script averages the atoms' charges, and gives any maximum of the density on a bond between two like atoms of a non-metal or metalloid to those atoms.", "The values leave out spin–orbit coupling.", "The remaining notes are on the crystal's structure and ground state.", "Nd and Tb are calculated as trivalent, with their 4f electrons held in the core, so those moments and levels are left out. Their PAW files are pslibrary's, regenerated with an added f projector that was set by agreement with VASP.", "The gap in r²SCAN+rVV10 is typically 20 to 30% too narrow, by our tests.", "With spin–orbit coupling a gap in r²SCAN+rVV10 is usually too narrow, so it needn't be nearer the real one than the gap without.", "The ground state's values with spin–orbit coupling are our DFT code's without it, plus the changes that VASP finds in r²SCAN, since our DFT code can't add it with our PAW files that hold 4f electrons in the core."], "caution": "The crystal's structure or ground state is in some doubt; see the notes after the results.", "values": {"mean_charges_e": {"Cs": 0.76, "Nd": 1.79, "Tb": 1.8, "Te": -1.27}, "mean_basin_volumes_Å3": {"Cs": 40.3, "Nd": 21.7, "Tb": 18.8, "Te": 50.2}}, "structure": {"cell": {"a": 7.942, "b": 13.756, "c": 9.26, "beta": 106.61}, "sites": [["Cs", "2a", 0, 0, 0], ["Cs", "4g", 0, 0.3308, 0], ["Nd", "4h", 0, 0.1664, 0.5], ["Tb", "2d", 0, 0.5, 0.5], ["Te", "4i", 0.2389, 0, 0.6962], ["Te", "8j", 0.2283, 0.3367, 0.695]], "relaxed_in": "r²SCAN+rVV10", "starting_structure": "a calculated one from the Alexandria database"}, "ground_state": {"method": "r²SCAN+rVV10", "program": "our DFT code", "energy_above_hull_meV_per_atom": 2, "magnetic_order_without_4f_moments": "none"}, "notes_on_the_results": {"notes": ["The remaining notes are on the crystal's structure and ground state.", "The ground state's band edges weren't searched for again with spin–orbit coupling, so its gap with that may be too wide."]}, "run_times": {"this_property": ["Our DFT code, r²SCAN+rVV10 single point with Bader charges (12 atoms, 100 k-points): 38 s on 16 vCPUs (Intel Xeon)."]}}